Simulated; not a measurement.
{"material": "amorphous Sm₀.₆Ga₀.₄O₁.₅ on 4H-SiC", "family": "amorphous insulators on GaN and silicon carbide", "design": {"channel": "4H-SiC", "host": "Sm", "guest": "Ga", "share": 0.4, "nitrogen": 0}, "what": "one periodic stack of amorphous Sm₀.₆Ga₀.₄O₁.₅ and 4H-SiC(0001), with two interfaces", "formula": "Ga16Sm24C120H24O72Si120", "method": "Quenched from the melt with the learned potential PET-MAD, and partly relaxed in r²SCAN (our DFT code) with the channel's inner planes held. The barriers use this stack's line-up, HSE06 edges for the channel, and dielectric-dependent PBE0 edges for the vibrating glass. The channel is two mirrored halves, whose backs are capped with hydrogen and face each other across a gap.", "check_against_measurements": {"summary": "Barriers for holes were compared with 18 photoemission values from three groups, mostly of simple oxides on GaN. A change of insulator within one group's values was 0.63 eV off, against 1.03 eV for predicting no change, but among the metal oxides alone it was hardly better than predicting no change. Barriers for electrons failed the same check (1.6 eV off, no better than no change), and oxynitrides, the interface's own dipole and the other properties are unchecked.", "properties": {"barrier for holes": {"bar": "missed, with an error in a change of 0.63 eV, where 0.5 was allowed and predicting no change gives 1.03", "least_change_taken_as_resolved": "0.65 eV"}}, "failed": {"barrier for electrons": "an error in a change of 1.63 eV, against a bar of 0.50 and 1.60 for predicting no change"}}, "known_limit": "Against 12 measured cases on GaN and SiC, ten of this method's conduction edges were within about 0.8 eV, as often high as low. MgO's was about 3 eV too low, and that of an oxide of Al and Ti 1.5 eV too high. So a change in the barrier for electrons between insulators was no better than predicting none. Where our DFT code holds a lanthanide's 4f shell in the core, it uses pslibrary's PAW files with an added f projector. That projector was set by agreement with VASP, so a repeat in VASP isn't wholly independent.", "caveats": ["The learned potential treated Sm as Y. DFT has Sm with its 4f shell in the core, so the edges leave out any 4f levels.", "By our own rule, a cell is partly crystallised if its cations' strongest Bragg peak is over half a perfect crystal's. Glassy ones have 0.15 to 0.4 of it, and some lie between.", "The hybrid's gaps of these glasses can miss those of real films by about 2 eV either way. Silica's is 9.9 eV against a measured 8.9 (Afanas'ev and Stesmans, 2000), and MgO's barriers on GaN are 2.3 eV for holes and 0.1 for electrons, against a measured 1.2 and 2.8 (Supardan and colleagues, 2019)."], "quench_ps": 13.8, "partly_crystallised": false, "strongest_bragg_peak_of_the_cations": 0.3, "barriers_ev": {"electrons": -0.572, "holes": 2.741}, "r2scan_gap_at_one_k_point_ev": 1.874, "largest_force_left_ev_angstrom": 0.053, "structure_from_learned_potential": {"lattice_angstrom": [[9.228, 5.328, 0.0], [-9.228, 5.328, 0.0], [0.0, 0.0, 45.412]], "sites_fractional": [["Si", 0.0012, 0.5053, 0.6067], ["Si", 0.1692, 0.8375, 0.603], ["Si", 0.9993, 0.0029, 0.6032], ["Si", 0.1653, 0.335, 0.6044], ["Si", 0.3338, 0.668, 0.602], ["Si", 0.3358, 0.1712, 0.6049], ["Si", 0.4978, 0.504, 0.6021], ["Si", 0.6657, 0.8358, 0.6035], ["Si", 0.4999, 0.0038, 0.6036], ["Si", 0.6697, 0.3376, 0.6035], ["Si", 0.8307, 0.6694, 0.6039], ["Si", 0.8337, 0.1662, 0.6047], ["C", 0.1664, 0.6685, 0.59], ["C", 0.3347, 0.0047, 0.5897], ["C", 0.1677, 0.1699, 0.5904], ["C", 0.33, 0.4997, 0.589], ["C", 0.4996, 0.8366, 0.5895], ["C", 0.5019, 0.3371, 0.59], ["C", 0.6655, 0.6694, 0.5892], ["C", 0.8329, 0.0018, 0.5895], ["C", 0.6684, 0.1692, 0.5903], ["C", 0.8356, 0.504, 0.5905], ["C", 0.9999, 0.8355, 0.59], ["C", 0.9991, 0.3359, 0.5914], ["Si", 0.1659, 0.6665, 0.5483], ["Si", 0.3336, 0.001, 0.5482], ["Si", 0.167, 0.1674, 0.5485], ["Si", 0.3322, 0.4994, 0.5477], ["Si", 0.4999, 0.8341, 0.548], ["Si", 0.5003, 0.3337, 0.5483], ["Si", 0.6666, 0.6672, 0.5479], ["Si", 0.8332, 0.0004, 0.5481], ["Si", 0.6671, 0.1671, 0.5484], ["Si", 0.8341, 0.5007, 0.5486], ["Si", 0.9998, 0.8335, 0.5483], ["Si", 0.9997, 0.334, 0.549], ["C", 0.1667, 0.5, 0.5343], ["C", 0.3333, 0.8333, 0.5343], ["C", 0.1667, 1.0, 0.5343], ["C", 0.3333, 0.3333, 0.5343], ["C", 0.5, 0.6667, 0.5343], ["C", 0.5, 0.1667, 0.5343], ["C", 0.6667, 0.5, 0.5343], ["C", 0.8333, 0.8333, 0.5343], ["C", 0.6667, 1.0, 0.5343], ["C", 0.8333, 0.3333, 0.5343], ["C", 0.0, 0.6667, 0.5343], ["C", 0.0, 0.1667, 0.5343], ["Si", 0.1667, 0.5, 0.4926], ["Si", 0.3333, 0.8333, 0.4926], ["Si", 0.1667, 1.0, 0.4926], ["Si", 0.3333, 0.3333, 0.4926], ["Si", 0.5, 0.6667, 0.4926], ["Si", 0.5, 0.1667, 0.4926], ["Si", 0.6667, 0.5, 0.4926], ["Si", 0.8333, 0.8333, 0.4926], ["Si", 0.6667, 1.0, 0.4926], ["Si", 0.8333, 0.3333, 0.4926], ["Si", 0.0, 0.6667, 0.4926], ["Si", 0.0, 0.1667, 0.4926], ["C", 0.1667, 0.6667, 0.4787], ["C", 0.3333, 0.0, 0.4787], ["C", 0.1667, 0.1667, 0.4787], ["C", 0.3333, 0.5, 0.4787], ["C", 0.5, 0.8333, 0.4787], ["C", 0.5, 0.3333, 0.4787], ["C", 0.6667, 0.6667, 0.4787], ["C", 0.8333, 0.0, 0.4787], ["C", 0.6667, 0.1667, 0.4787], ["C", 0.8333, 0.5, 0.4787], ["C", 0.0, 0.8333, 0.4787], ["C", 0.0, 0.3333, 0.4787], ["Si", 0.1667, 0.6667, 0.4371], ["Si", 0.3333, 0.0, 0.4371], ["Si", 0.1667, 0.1667, 0.4371], ["Si", 0.3333, 0.5, 0.4371], ["Si", 0.5, 0.8333, 0.4371], ["Si", 0.5, 0.3333, 0.4371], ["Si", 0.6667, 0.6667, 0.4371], ["Si", 0.8333, 0.0, 0.4371], ["Si", 0.6667, 0.1667, 0.4371], ["Si", 0.8333, 0.5, 0.4371], ["Si", 0.0, 0.8333, 0.4371], ["Si", 0.0, 0.3333, 0.4371], ["C", 1.0, 0.5, 0.4234], ["C", 0.1667, 0.8333, 0.4234], ["C", 0.0, 0.0, 0.4234], ["C", 0.1667, 0.3333, 0.4234], ["C", 0.3333, 0.6667, 0.4234], ["C", 0.3333, 0.1667, 0.4234], ["C", 0.5, 0.5, 0.4234], ["C", 0.6667, 0.8333, 0.4234], ["C", 0.5, 1.0, 0.4234], ["C", 0.6667, 0.3333, 0.4234], ["C", 0.8333, 0.6667, 0.4234], ["C", 0.8333, 0.1667, 0.4234], ["Si", 1.0, 0.5, 0.3817], ["Si", 0.1667, 0.8333, 0.3817], ["Si", 0.0, 0.0, 0.3817], ["Si", 0.1667, 0.3333, 0.3817], ["Si", 0.3333, 0.6667, 0.3817], ["Si", 0.3333, 0.1667, 0.3817], ["Si", 0.5, 0.5, 0.3817], ["Si", 0.6667, 0.8333, 0.3817], ["Si", 0.5, 1.0, 0.3817], ["Si", 0.6667, 0.3333, 0.3817], ["Si", 0.8333, 0.6667, 0.3817], ["Si", 0.8333, 0.1667, 0.3817], ["C", 0.1667, 0.6667, 0.3678], ["C", 0.3333, 0.0, 0.3678], ["C", 0.1667, 0.1667, 0.3678], ["C", 0.3333, 0.5, 0.3678], ["C", 0.5, 0.8333, 0.3678], ["C", 0.5, 0.3333, 0.3678], ["C", 0.6667, 0.6667, 0.3678], ["C", 0.8333, 0.0, 0.3678], ["C", 0.6667, 0.1667, 0.3678], ["C", 0.8333, 0.5, 0.3678], ["C", 0.0, 0.8333, 0.3678], ["C", 0.0, 0.3333, 0.3678], ["H", 0.1667, 0.6667, 0.3442], ["H", 0.3333, 0.0, 0.3442], ["H", 0.1667, 0.1667, 0.3442], ["H", 0.3333, 0.5, 0.3442], ["H", 0.5, 0.8333, 0.3442], ["H", 0.5, 0.3333, 0.3442], ["H", 0.6667, 0.6667, 0.3442], ["H", 0.8333, 0.0, 0.3442], ["H", 0.6667, 0.1667, 0.3442], ["H", 0.8333, 0.5, 0.3442], ["H", 0.0, 0.8333, 0.3442], ["H", 0.0, 0.3333, 0.3442], ["Si", 0.0051, 0.5062, 0.9988], ["Si", 0.1646, 0.8364, 1.0], ["Si", 0.0005, 0.0024, 0.9997], ["Si", 0.1624, 0.3321, 0.9996], ["Si", 0.3361, 0.6661, 0.0004], ["Si", 0.3325, 0.1683, 0.0], ["Si", 0.4982, 0.5013, 0.9999], ["Si", 0.6682, 0.8363, 0.9999], ["Si", 0.4949, 0.9951, 0.0006], ["Si", 0.6687, 0.3384, 0.0008], ["Si", 0.833, 0.6682, 0.9989], ["Si", 0.8291, 0.1685, 0.9997], ["C", 0.1705, 0.6704, 0.0135], ["C", 0.3321, 0.0022, 0.0141], ["C", 0.167, 0.1686, 0.0137], ["C", 0.3313, 0.498, 0.0136], ["C", 0.5009, 0.8327, 0.0142], ["C", 0.4996, 0.336, 0.0137], ["C", 0.6654, 0.6673, 0.0133], ["C", 0.8326, 0.0023, 0.0135], ["C", 0.6618, 0.1667, 0.0136], ["C", 0.8364, 0.5036, 0.0134], ["C", 0.9971, 0.8337, 0.0137], ["C", 0.9985, 0.3352, 0.0135], ["Si", 0.1673, 0.6671, 0.0552], ["Si", 0.333, 0.0005, 0.0555], ["Si", 0.1667, 0.1669, 0.0553], ["Si", 0.3329, 0.4995, 0.0554], ["Si", 0.5002, 0.8332, 0.0556], ["Si", 0.4998, 0.3339, 0.0555], ["Si", 0.6666, 0.6668, 0.0552], ["Si", 0.8332, 0.0003, 0.0552], ["Si", 0.6658, 0.1667, 0.0553], ["Si", 0.8344, 0.5009, 0.0551], ["Si", 0.9992, 0.8331, 0.0552], ["Si", 0.9998, 0.3337, 0.0551], ["C", 0.1667, 0.5, 0.0692], ["C", 0.3333, 0.8333, 0.0692], ["C", 0.1667, 1.0, 0.0692], ["C", 0.3333, 0.3333, 0.0692], ["C", 0.5, 0.6667, 0.0692], ["C", 0.5, 0.1667, 0.0692], ["C", 0.6667, 0.5, 0.0692], ["C", 0.8333, 0.8333, 0.0692], ["C", 0.6667, 1.0, 0.0692], ["C", 0.8333, 0.3333, 0.0692], ["C", 0.0, 0.6667, 0.0692], ["C", 0.0, 0.1667, 0.0692], ["Si", 0.1667, 0.5, 0.1109], ["Si", 0.3333, 0.8333, 0.1109], ["Si", 0.1667, 1.0, 0.1109], ["Si", 0.3333, 0.3333, 0.1109], ["Si", 0.5, 0.6667, 0.1109], ["Si", 0.5, 0.1667, 0.1109], ["Si", 0.6667, 0.5, 0.1109], ["Si", 0.8333, 0.8333, 0.1109], ["Si", 0.6667, 1.0, 0.1109], ["Si", 0.8333, 0.3333, 0.1109], ["Si", 0.0, 0.6667, 0.1109], ["Si", 0.0, 0.1667, 0.1109], ["C", 0.1667, 0.6667, 0.1248], ["C", 0.3333, 0.0, 0.1248], ["C", 0.1667, 0.1667, 0.1248], ["C", 0.3333, 0.5, 0.1248], ["C", 0.5, 0.8333, 0.1248], ["C", 0.5, 0.3333, 0.1248], ["C", 0.6667, 0.6667, 0.1248], ["C", 0.8333, 0.0, 0.1248], ["C", 0.6667, 0.1667, 0.1248], ["C", 0.8333, 0.5, 0.1248], ["C", 0.0, 0.8333, 0.1248], ["C", 0.0, 0.3333, 0.1248], ["Si", 0.1667, 0.6667, 0.1663], ["Si", 0.3333, 0.0, 0.1663], ["Si", 0.1667, 0.1667, 0.1663], ["Si", 0.3333, 0.5, 0.1663], ["Si", 0.5, 0.8333, 0.1663], ["Si", 0.5, 0.3333, 0.1663], ["Si", 0.6667, 0.6667, 0.1663], ["Si", 0.8333, 0.0, 0.1663], ["Si", 0.6667, 0.1667, 0.1663], ["Si", 0.8333, 0.5, 0.1663], ["Si", 0.0, 0.8333, 0.1663], ["Si", 0.0, 0.3333, 0.1663], ["C", 1.0, 0.5, 0.1801], ["C", 0.1667, 0.8333, 0.1801], ["C", 0.0, 0.0, 0.1801], ["C", 0.1667, 0.3333, 0.1801], ["C", 0.3333, 0.6667, 0.1801], ["C", 0.3333, 0.1667, 0.1801], ["C", 0.5, 0.5, 0.1801], ["C", 0.6667, 0.8333, 0.1801], ["C", 0.5, 1.0, 0.1801], ["C", 0.6667, 0.3333, 0.1801], ["C", 0.8333, 0.6667, 0.1801], ["C", 0.8333, 0.1667, 0.1801], ["Si", 1.0, 0.5, 0.2218], ["Si", 0.1667, 0.8333, 0.2218], ["Si", 0.0, 0.0, 0.2218], ["Si", 0.1667, 0.3333, 0.2218], ["Si", 0.3333, 0.6667, 0.2218], ["Si", 0.3333, 0.1667, 0.2218], ["Si", 0.5, 0.5, 0.2218], ["Si", 0.6667, 0.8333, 0.2218], ["Si", 0.5, 1.0, 0.2218], ["Si", 0.6667, 0.3333, 0.2218], ["Si", 0.8333, 0.6667, 0.2218], ["Si", 0.8333, 0.1667, 0.2218], ["C", 0.1667, 0.6667, 0.2357], ["C", 0.3333, 0.0, 0.2357], ["C", 0.1667, 0.1667, 0.2357], ["C", 0.3333, 0.5, 0.2357], ["C", 0.5, 0.8333, 0.2357], ["C", 0.5, 0.3333, 0.2357], ["C", 0.6667, 0.6667, 0.2357], ["C", 0.8333, 0.0, 0.2357], ["C", 0.6667, 0.1667, 0.2357], ["C", 0.8333, 0.5, 0.2357], ["C", 0.0, 0.8333, 0.2357], ["C", 0.0, 0.3333, 0.2357], ["H", 0.1667, 0.6667, 0.2592], ["H", 0.3333, 0.0, 0.2592], ["H", 0.1667, 0.1667, 0.2592], ["H", 0.3333, 0.5, 0.2592], ["H", 0.5, 0.8333, 0.2592], ["H", 0.5, 0.3333, 0.2592], ["H", 0.6667, 0.6667, 0.2592], ["H", 0.8333, 0.0, 0.2592], ["H", 0.6667, 0.1667, 0.2592], ["H", 0.8333, 0.5, 0.2592], ["H", 0.0, 0.8333, 0.2592], ["H", 0.0, 0.3333, 0.2592], ["O", 0.1706, 0.3953, 0.9004], ["O", 0.9052, 0.118, 0.91], ["O", 0.0067, 0.5149, 0.6426], ["Sm", 0.5054, 0.1558, 0.9391], ["O", 0.5611, 0.793, 0.7502], ["O", 0.8086, 0.4605, 0.9112], ["O", 0.6651, 0.3494, 0.9645], ["Sm", 0.6331, 0.4867, 0.6686], ["O", 0.8495, 0.9156, 0.6963], ["O", 0.2139, 0.2743, 0.808], ["O", 0.716, 0.8819, 0.8677], ["O", 0.1503, 0.783, 0.6954], ["Sm", 0.895, 0.2874, 0.7462], ["O", 0.6534, 0.6529, 0.9163], ["O", 0.166, 0.8414, 0.9648], ["O", 0.5137, 0.2706, 0.7969], ["O", 0.822, 0.6718, 0.6398], ["O", 0.3374, 0.661, 0.6383], ["O", 0.4859, 0.5099, 0.6382], ["Sm", 0.4514, 0.4468, 0.8038], ["O", 0.0033, 0.008, 0.9644], ["Sm", 0.1519, 0.5893, 0.7895], ["Ga", 0.8559, 0.9736, 0.8389], ["O", 0.8331, 0.1584, 0.6413], ["O", 0.6037, 0.6639, 0.6944], ["Sm", 0.6348, 0.6449, 0.8667], ["Ga", 0.9012, 0.7148, 0.8289], ["O", 0.4599, 0.6073, 0.8382], ["O", 0.7183, 0.076, 0.7468], ["Ga", 0.4949, 0.2116, 0.8348], ["Ga", 0.2317, 0.9257, 0.8047], ["O", 0.4495, 0.7415, 0.9077], ["Sm", 0.023, 0.5369, 0.6898], ["O", 0.3418, 0.1794, 0.9633], ["Ga", 0.5418, 0.9391, 0.7329], ["O", 0.8201, 0.6641, 0.9627], ["Sm", 0.6703, 0.1741, 0.6696], ["O", 0.043, 0.5952, 0.7477], ["Ga", 0.6801, 0.5091, 0.9401], ["O", 0.5255, 0.2541, 0.6941], ["O", 0.406, 0.9951, 0.7332], ["Sm", 0.1637, 0.846, 0.7407], ["Sm", 0.4975, 0.789, 0.8035], ["O", 0.4789, 0.9769, 0.9646], ["Sm", 0.8172, 0.9412, 0.7591], ["O", 0.1924, 0.1504, 0.8953], ["Sm", 0.0061, 0.1592, 0.6735], ["O", 0.2704, 0.5893, 0.6931], ["O", 0.3461, 0.179, 0.6403], ["Sm", 0.4239, 0.55, 0.7314], ["O", 0.4151, 0.8311, 0.8468], ["O", 0.0216, 0.5159, 0.963], ["O", 0.3578, 0.3299, 0.754], ["Ga", 0.7688, 0.6992, 0.7175], ["O", 0.1682, 0.3394, 0.6417], ["O", 0.3826, 0.9841, 0.9056], ["O", 0.3542, 0.6645, 0.9639], ["Sm", 0.0091, 0.8437, 0.6682], ["Ga", 0.6584, 0.377, 0.881], ["Ga", 0.058, 0.2052, 0.8847], ["O", 0.155, 0.0745, 0.6919], ["O", 0.5689, 0.9345, 0.6914], ["Ga", 0.5205, 0.6862, 0.9409], ["O", 0.0517, 0.7329, 0.8058], ["O", 0.3151, 0.0399, 0.8374], ["O", 0.7484, 0.9319, 0.8051], ["O", 0.6326, 0.5556, 0.7447], ["Sm", 0.2798, 0.61, 0.8693], ["O", 0.1588, 0.3311, 0.9631], ["Sm", 0.1871, 0.9598, 0.8794], ["O", 0.369, 0.3941, 0.6892], ["Ga", 0.6726, 0.8454, 0.6776], ["O", 0.8458, 0.609, 0.6946], ["O", 0.9123, 0.794, 0.7467], ["O", 0.9971, 0.0068, 0.6392], ["Sm", 0.9762, 0.3321, 0.9362], ["Ga", 0.337, 0.2072, 0.6797], ["Sm", 0.3388, 0.8224, 0.6684], ["O", 0.9837, 0.9032, 0.8426], ["O", 0.8277, 0.5969, 0.863], ["Ga", 0.0709, 0.3136, 0.8192], ["O", 0.5337, 0.3917, 0.8528], ["Ga", 0.3243, 0.5011, 0.6615], ["O", 0.9866, 0.8246, 0.9049], ["Sm", 0.2755, 0.7817, 0.9356], ["O", 0.1768, 0.8427, 0.639], ["O", 0.5297, 0.3523, 0.914], ["Sm", 0.862, 0.9012, 0.93], ["Sm", 0.5059, 0.2364, 0.7464], ["O", 0.9105, 0.2937, 0.6964], ["O", 0.7303, 0.6273, 0.8084], ["O", 0.1402, 0.4958, 0.8349], ["Sm", 0.304, 0.3168, 0.9306], ["O", 0.675, 0.3401, 0.64], ["O", 0.9716, 0.1721, 0.8477], ["Sm", 0.8204, 0.568, 0.7682], ["O", 0.2017, 0.0225, 0.7738], ["O", 0.3539, 0.5749, 0.7804], ["Ga", 0.1846, 0.189, 0.7703], ["O", 0.7359, 0.3564, 0.7498], ["O", 0.9814, 0.3556, 0.7899], ["Ga", 0.9485, 0.6412, 0.8965], ["O", 0.0124, 0.1497, 0.7543], ["O", 0.6171, 0.1978, 0.8644], ["O", 0.6684, 0.834, 0.963], ["O", 0.3186, 0.8323, 0.7864], ["O", 0.5006, 0.0075, 0.6399], ["O", 0.139, 0.6851, 0.8934], ["Sm", 0.5578, 0.959, 0.8786], ["O", 0.66, 0.8373, 0.6388], ["O", 0.4963, 0.5046, 0.962], ["O", 0.8198, 0.175, 0.9643]]}, "structure_after_r2scan": {"lattice_angstrom": [[9.228, 5.328, 0.0], [-9.228, 5.328, 0.0], [0.0, 0.0, 45.412]], "sites_fractional": [["Si", 0.0008, 0.5018, 0.6049], ["Si", 0.1696, 0.8343, 0.603], ["Si", 0.9989, 0.9984, 0.6031], ["Si", 0.1645, 0.3334, 0.6025], ["Si", 0.3337, 0.6651, 0.6019], ["Si", 0.3354, 0.1685, 0.6044], ["Si", 0.4961, 0.501, 0.6017], ["Si", 0.6669, 0.8328, 0.6034], ["Si", 0.4994, 0.9992, 0.6032], ["Si", 0.6708, 0.3304, 0.6025], ["Si", 0.8272, 0.662, 0.6031], ["Si", 0.836, 0.1638, 0.6036], ["C", 0.1672, 0.6666, 0.5896], ["C", 0.3344, 0.0022, 0.5896], ["C", 0.167, 0.1666, 0.5902], ["C", 0.3302, 0.498, 0.5883], ["C", 0.5002, 0.8331, 0.5896], ["C", 0.5026, 0.3346, 0.5901], ["C", 0.6642, 0.6661, 0.589], ["C", 0.8335, 0.9981, 0.5893], ["C", 0.6681, 0.1635, 0.5896], ["C", 0.8343, 0.4994, 0.5896], ["C", 0.9988, 0.8307, 0.5903], ["C", 0.9988, 0.3338, 0.59], ["Si", 0.1664, 0.6664, 0.5481], ["Si", 0.3336, 0.0006, 0.5482], ["Si", 0.1667, 0.1665, 0.5483], ["Si", 0.3325, 0.4995, 0.5474], ["Si", 0.5001, 0.8335, 0.548], ["Si", 0.5006, 0.3335, 0.5482], ["Si", 0.6663, 0.6667, 0.5478], ["Si", 0.8332, 0.9996, 0.548], ["Si", 0.667, 0.1658, 0.5481], ["Si", 0.8338, 0.4999, 0.5482], ["Si", 0.9996, 0.8326, 0.5483], ["Si", 0.9995, 0.3335, 0.5483], ["C", 0.1667, 0.5, 0.5343], ["C", 0.3333, 0.8333, 0.5343], ["C", 0.1667, 1.0, 0.5343], ["C", 0.3333, 0.3333, 0.5343], ["C", 0.5, 0.6667, 0.5343], ["C", 0.5, 0.1667, 0.5343], ["C", 0.6667, 0.5, 0.5343], ["C", 0.8333, 0.8333, 0.5343], ["C", 0.6667, 1.0, 0.5343], ["C", 0.8333, 0.3333, 0.5343], ["C", 0.0, 0.6667, 0.5343], ["C", 0.0, 0.1667, 0.5343], ["Si", 0.1667, 0.5, 0.4926], ["Si", 0.3333, 0.8333, 0.4926], ["Si", 0.1667, 1.0, 0.4926], ["Si", 0.3333, 0.3333, 0.4926], ["Si", 0.5, 0.6667, 0.4926], ["Si", 0.5, 0.1667, 0.4926], ["Si", 0.6667, 0.5, 0.4926], ["Si", 0.8333, 0.8333, 0.4926], ["Si", 0.6667, 1.0, 0.4926], ["Si", 0.8333, 0.3333, 0.4926], ["Si", 0.0, 0.6667, 0.4926], ["Si", 0.0, 0.1667, 0.4926], ["C", 0.1667, 0.6667, 0.4787], ["C", 0.3333, 0.0, 0.4787], ["C", 0.1667, 0.1667, 0.4787], ["C", 0.3333, 0.5, 0.4787], ["C", 0.5, 0.8333, 0.4787], ["C", 0.5, 0.3333, 0.4787], ["C", 0.6667, 0.6667, 0.4787], ["C", 0.8333, 0.0, 0.4787], ["C", 0.6667, 0.1667, 0.4787], ["C", 0.8333, 0.5, 0.4787], ["C", 0.0, 0.8333, 0.4787], ["C", 0.0, 0.3333, 0.4787], ["Si", 0.1667, 0.6667, 0.4371], ["Si", 0.3333, 0.0, 0.4371], ["Si", 0.1667, 0.1667, 0.4371], ["Si", 0.3333, 0.5, 0.4371], ["Si", 0.5, 0.8333, 0.4371], ["Si", 0.5, 0.3333, 0.4371], ["Si", 0.6667, 0.6667, 0.4371], ["Si", 0.8333, 0.0, 0.4371], ["Si", 0.6667, 0.1667, 0.4371], ["Si", 0.8333, 0.5, 0.4371], ["Si", 0.0, 0.8333, 0.4371], ["Si", 0.0, 0.3333, 0.4371], ["C", 1.0, 0.5, 0.4234], ["C", 0.1667, 0.8333, 0.4234], ["C", 0.0, 0.0, 0.4234], ["C", 0.1667, 0.3333, 0.4234], ["C", 0.3333, 0.6667, 0.4234], ["C", 0.3333, 0.1667, 0.4234], ["C", 0.5, 0.5, 0.4234], ["C", 0.6667, 0.8333, 0.4234], ["C", 0.5, 1.0, 0.4234], ["C", 0.6667, 0.3333, 0.4234], ["C", 0.8333, 0.6667, 0.4234], ["C", 0.8333, 0.1667, 0.4234], ["Si", 1.0, 0.5, 0.3817], ["Si", 0.1667, 0.8333, 0.3817], ["Si", 0.0, 0.0, 0.3817], ["Si", 0.1667, 0.3333, 0.3817], ["Si", 0.3333, 0.6667, 0.3817], ["Si", 0.3333, 0.1667, 0.3817], ["Si", 0.5, 0.5, 0.3817], ["Si", 0.6667, 0.8333, 0.3817], ["Si", 0.5, 1.0, 0.3817], ["Si", 0.6667, 0.3333, 0.3817], ["Si", 0.8333, 0.6667, 0.3817], ["Si", 0.8333, 0.1667, 0.3817], ["C", 0.1667, 0.6667, 0.3678], ["C", 0.3333, 0.0, 0.3678], ["C", 0.1667, 0.1667, 0.3678], ["C", 0.3333, 0.5, 0.3678], ["C", 0.5, 0.8333, 0.3678], ["C", 0.5, 0.3333, 0.3678], ["C", 0.6667, 0.6667, 0.3678], ["C", 0.8333, 0.0, 0.3678], ["C", 0.6667, 0.1667, 0.3678], ["C", 0.8333, 0.5, 0.3678], ["C", 0.0, 0.8333, 0.3678], ["C", 0.0, 0.3333, 0.3678], ["H", 0.1667, 0.6667, 0.3442], ["H", 0.3333, 0.0, 0.3442], ["H", 0.1667, 0.1667, 0.3442], ["H", 0.3333, 0.5, 0.3442], ["H", 0.5, 0.8333, 0.3442], ["H", 0.5, 0.3333, 0.3442], ["H", 0.6667, 0.6667, 0.3442], ["H", 0.8333, 0.0, 0.3442], ["H", 0.6667, 0.1667, 0.3442], ["H", 0.8333, 0.5, 0.3442], ["H", 0.0, 0.8333, 0.3442], ["H", 0.0, 0.3333, 0.3442], ["Si", 0.0061, 0.5069, 0.9984], ["Si", 0.163, 0.8371, 0.0005], ["Si", 0.0028, 0.0044, 0.9992], ["Si", 0.1652, 0.3311, 0.9996], ["Si", 0.3368, 0.6646, 0.0016], ["Si", 0.3394, 0.1652, 0.0004], ["Si", 0.4966, 0.4984, 0.0014], ["Si", 0.6681, 0.8347, 0.0001], ["Si", 0.492, 0.9906, 0.0017], ["Si", 0.67, 0.3411, 0.0021], ["Si", 0.8329, 0.6679, 0.9996], ["Si", 0.8242, 0.1664, 0.9991], ["C", 0.1707, 0.6704, 0.0134], ["C", 0.3314, 0.9987, 0.0151], ["C", 0.171, 0.168, 0.0133], ["C", 0.3306, 0.4965, 0.0144], ["C", 0.502, 0.8311, 0.0149], ["C", 0.5008, 0.3355, 0.0146], ["C", 0.6649, 0.666, 0.0137], ["C", 0.8333, 0.0031, 0.0128], ["C", 0.6598, 0.166, 0.0137], ["C", 0.8389, 0.5047, 0.0139], ["C", 0.9961, 0.8346, 0.0139], ["C", 0.9976, 0.3331, 0.0123], ["Si", 0.1673, 0.6673, 0.0552], ["Si", 0.3327, 0.9998, 0.0559], ["Si", 0.1676, 0.1667, 0.0551], ["Si", 0.3326, 0.4989, 0.0558], ["Si", 0.5005, 0.8329, 0.056], ["Si", 0.4997, 0.3336, 0.0559], ["Si", 0.6665, 0.6666, 0.0554], ["Si", 0.8333, 0.0005, 0.0549], ["Si", 0.6652, 0.1664, 0.0555], ["Si", 0.8351, 0.5013, 0.0554], ["Si", 0.9989, 0.8334, 0.0553], ["Si", 0.9994, 0.3331, 0.0547], ["C", 0.1667, 0.5, 0.0692], ["C", 0.3333, 0.8333, 0.0692], ["C", 0.1667, 1.0, 0.0692], ["C", 0.3333, 0.3333, 0.0692], ["C", 0.5, 0.6667, 0.0692], ["C", 0.5, 0.1667, 0.0692], ["C", 0.6667, 0.5, 0.0692], ["C", 0.8333, 0.8333, 0.0692], ["C", 0.6667, 1.0, 0.0692], ["C", 0.8333, 0.3333, 0.0692], ["C", 0.0, 0.6667, 0.0692], ["C", 0.0, 0.1667, 0.0692], ["Si", 0.1667, 0.5, 0.1109], ["Si", 0.3333, 0.8333, 0.1109], ["Si", 0.1667, 1.0, 0.1109], ["Si", 0.3333, 0.3333, 0.1109], ["Si", 0.5, 0.6667, 0.1109], ["Si", 0.5, 0.1667, 0.1109], ["Si", 0.6667, 0.5, 0.1109], ["Si", 0.8333, 0.8333, 0.1109], ["Si", 0.6667, 1.0, 0.1109], ["Si", 0.8333, 0.3333, 0.1109], ["Si", 0.0, 0.6667, 0.1109], ["Si", 0.0, 0.1667, 0.1109], ["C", 0.1667, 0.6667, 0.1248], ["C", 0.3333, 0.0, 0.1248], ["C", 0.1667, 0.1667, 0.1248], ["C", 0.3333, 0.5, 0.1248], ["C", 0.5, 0.8333, 0.1248], ["C", 0.5, 0.3333, 0.1248], ["C", 0.6667, 0.6667, 0.1248], ["C", 0.8333, 0.0, 0.1248], ["C", 0.6667, 0.1667, 0.1248], ["C", 0.8333, 0.5, 0.1248], ["C", 0.0, 0.8333, 0.1248], ["C", 0.0, 0.3333, 0.1248], ["Si", 0.1667, 0.6667, 0.1663], ["Si", 0.3333, 0.0, 0.1663], ["Si", 0.1667, 0.1667, 0.1663], ["Si", 0.3333, 0.5, 0.1663], ["Si", 0.5, 0.8333, 0.1663], ["Si", 0.5, 0.3333, 0.1663], ["Si", 0.6667, 0.6667, 0.1663], ["Si", 0.8333, 0.0, 0.1663], ["Si", 0.6667, 0.1667, 0.1663], ["Si", 0.8333, 0.5, 0.1663], ["Si", 0.0, 0.8333, 0.1663], ["Si", 0.0, 0.3333, 0.1663], ["C", 1.0, 0.5, 0.1801], ["C", 0.1667, 0.8333, 0.1801], ["C", 0.0, 0.0, 0.1801], ["C", 0.1667, 0.3333, 0.1801], ["C", 0.3333, 0.6667, 0.1801], ["C", 0.3333, 0.1667, 0.1801], ["C", 0.5, 0.5, 0.1801], ["C", 0.6667, 0.8333, 0.1801], ["C", 0.5, 1.0, 0.1801], ["C", 0.6667, 0.3333, 0.1801], ["C", 0.8333, 0.6667, 0.1801], ["C", 0.8333, 0.1667, 0.1801], ["Si", 1.0, 0.5, 0.2218], ["Si", 0.1667, 0.8333, 0.2218], ["Si", 0.0, 0.0, 0.2218], ["Si", 0.1667, 0.3333, 0.2218], ["Si", 0.3333, 0.6667, 0.2218], ["Si", 0.3333, 0.1667, 0.2218], ["Si", 0.5, 0.5, 0.2218], ["Si", 0.6667, 0.8333, 0.2218], ["Si", 0.5, 1.0, 0.2218], ["Si", 0.6667, 0.3333, 0.2218], ["Si", 0.8333, 0.6667, 0.2218], ["Si", 0.8333, 0.1667, 0.2218], ["C", 0.1667, 0.6667, 0.2357], ["C", 0.3333, 0.0, 0.2357], ["C", 0.1667, 0.1667, 0.2357], ["C", 0.3333, 0.5, 0.2357], ["C", 0.5, 0.8333, 0.2357], ["C", 0.5, 0.3333, 0.2357], ["C", 0.6667, 0.6667, 0.2357], ["C", 0.8333, 0.0, 0.2357], ["C", 0.6667, 0.1667, 0.2357], ["C", 0.8333, 0.5, 0.2357], ["C", 0.0, 0.8333, 0.2357], ["C", 0.0, 0.3333, 0.2357], ["H", 0.1667, 0.6667, 0.2592], ["H", 0.3333, 0.0, 0.2592], ["H", 0.1667, 0.1667, 0.2592], ["H", 0.3333, 0.5, 0.2592], ["H", 0.5, 0.8333, 0.2592], ["H", 0.5, 0.3333, 0.2592], ["H", 0.6667, 0.6667, 0.2592], ["H", 0.8333, 0.0, 0.2592], ["H", 0.6667, 0.1667, 0.2592], ["H", 0.8333, 0.5, 0.2592], ["H", 0.0, 0.8333, 0.2592], ["H", 0.0, 0.3333, 0.2592], ["O", 0.1608, 0.3573, 0.8996], ["O", 0.8687, 0.0937, 0.9089], ["O", 0.0044, 0.5095, 0.6407], ["Sm", 0.5681, 0.1572, 0.9394], ["O", 0.5537, 0.7586, 0.7494], ["O", 0.8299, 0.3973, 0.9071], ["O", 0.6734, 0.3609, 0.9659], ["Sm", 0.62, 0.4542, 0.6664], ["O", 0.8289, 0.8608, 0.7005], ["O", 0.1999, 0.2382, 0.8078], ["O", 0.7207, 0.8435, 0.8682], ["O", 0.1314, 0.75, 0.6955], ["Sm", 0.8894, 0.2576, 0.7466], ["O", 0.6461, 0.6423, 0.9187], ["O", 0.1576, 0.8462, 0.9653], ["O", 0.5291, 0.244, 0.796], ["O", 0.8089, 0.6514, 0.6389], ["O", 0.3366, 0.656, 0.6382], ["O", 0.4804, 0.5052, 0.6379], ["Sm", 0.4473, 0.4123, 0.8039], ["O", 0.0106, 0.0176, 0.9637], ["Sm", 0.146, 0.5536, 0.7919], ["Ga", 0.8551, 0.9328, 0.8389], ["O", 0.844, 0.1583, 0.6398], ["O", 0.5825, 0.6241, 0.6936], ["Sm", 0.6294, 0.6017, 0.8688], ["Ga", 0.8975, 0.6763, 0.83], ["O", 0.4561, 0.5758, 0.839], ["O", 0.7001, 0.0426, 0.7498], ["Ga", 0.4993, 0.1799, 0.8338], ["Ga", 0.2298, 0.897, 0.805], ["O", 0.4478, 0.7247, 0.9091], ["Sm", 0.0128, 0.5073, 0.6883], ["O", 0.3682, 0.1697, 0.9643], ["Ga", 0.5379, 0.9035, 0.7317], ["O", 0.8188, 0.663, 0.9633], ["Sm", 0.6774, 0.1529, 0.67], ["O", 0.03, 0.545, 0.7486], ["Ga", 0.6608, 0.5055, 0.9438], ["O", 0.5094, 0.2268, 0.6937], ["O", 0.3916, 0.9435, 0.7268], ["Sm", 0.1489, 0.8015, 0.7418], ["Sm", 0.5009, 0.7638, 0.8036], ["O", 0.4725, 0.9641, 0.966], ["Sm", 0.8155, 0.9049, 0.7572], ["O", 0.1423, 0.089, 0.8993], ["Sm", 0.0356, 0.1658, 0.6729], ["O", 0.2679, 0.5729, 0.693], ["O", 0.3476, 0.182, 0.6399], ["Sm", 0.404, 0.5146, 0.7309], ["O", 0.4183, 0.8084, 0.8473], ["O", 0.025, 0.5203, 0.9626], ["O", 0.3498, 0.294, 0.754], ["Ga", 0.7541, 0.6606, 0.7177], ["O", 0.1659, 0.3412, 0.6392], ["O", 0.3957, 0.9798, 0.9064], ["O", 0.354, 0.658, 0.9653], ["Sm", 0.9956, 0.8176, 0.6681], ["Ga", 0.6721, 0.348, 0.8791], ["Ga", 0.0316, 0.1688, 0.886], ["O", 0.151, 0.0398, 0.6933], ["O", 0.5792, 0.9119, 0.6911], ["Ga", 0.5156, 0.6775, 0.9429], ["O", 0.053, 0.704, 0.8074], ["O", 0.3148, 0.0154, 0.8365], ["O", 0.7538, 0.899, 0.8049], ["O", 0.6213, 0.5296, 0.7462], ["Sm", 0.2807, 0.5808, 0.8711], ["O", 0.1671, 0.33, 0.9632], ["Sm", 0.1828, 0.9224, 0.8794], ["O", 0.3142, 0.3473, 0.6879], ["Ga", 0.6648, 0.8082, 0.6773], ["O", 0.8291, 0.5719, 0.6945], ["O", 0.9046, 0.7476, 0.7476], ["O", 0.9984, 0.9977, 0.6392], ["Sm", 0.9771, 0.3268, 0.9352], ["Ga", 0.326, 0.1779, 0.6797], ["Sm", 0.338, 0.8163, 0.6707], ["O", 0.9836, 0.8648, 0.843], ["O", 0.8249, 0.5481, 0.8633], ["Ga", 0.0553, 0.2728, 0.8205], ["O", 0.526, 0.3505, 0.8526], ["Ga", 0.3213, 0.4922, 0.6604], ["O", 0.9686, 0.7701, 0.905], ["Sm", 0.2706, 0.7761, 0.9377], ["O", 0.1788, 0.838, 0.639], ["O", 0.5557, 0.3555, 0.9128], ["Sm", 0.8664, 0.8797, 0.9295], ["Sm", 0.485, 0.1819, 0.7455], ["O", 0.9101, 0.2617, 0.6964], ["O", 0.7227, 0.5919, 0.8114], ["O", 0.1299, 0.4529, 0.8371], ["Sm", 0.2912, 0.2696, 0.9319], ["O", 0.6801, 0.3212, 0.6387], ["O", 0.9608, 0.1295, 0.8481], ["Sm", 0.8019, 0.5189, 0.7694], ["O", 0.2039, 0.9959, 0.7737], ["O", 0.3478, 0.5423, 0.7809], ["Ga", 0.1774, 0.1563, 0.7704], ["O", 0.7192, 0.3191, 0.7441], ["O", 0.9602, 0.3164, 0.7928], ["Ga", 0.9461, 0.5931, 0.8972], ["O", 0.0114, 0.1217, 0.7527], ["O", 0.6262, 0.1706, 0.8619], ["O", 0.6675, 0.8297, 0.9634], ["O", 0.3165, 0.8076, 0.7853], ["O", 0.4992, 0.9983, 0.6395], ["O", 0.1431, 0.6682, 0.8927], ["Sm", 0.5728, 0.94, 0.8798], ["O", 0.6694, 0.8364, 0.639], ["O", 0.4914, 0.4953, 0.9635], ["O", 0.7969, 0.1715, 0.9635]]}, "definitions": "The barrier for holes is the channel's valence edge less the insulator's, and that for electrons is the insulator's conduction edge less the channel's. By our own rule, the glass's valence edge passes over one filled level for every 20 anions, which in oxides usually puts it 0.2 to 0.7 eV under the highest, and with nitrogen can put it further. Its conduction edge passes over up to as many empty levels that are spread over fewer than ten atoms.", "run_times": ["r²SCAN and HSE06 on the channel's crystal in our DFT code (8 atoms): 8 s on 16 vCPUs (Intel Xeon).", "melt, quench and vibrations of the glass with PET-MAD, 6 runs (105 atoms): 1,373 to 2,282 s each on 4 vCPUs (AMD EPYC).", "r²SCAN relaxation of the glass in our DFT code, 6 runs (105 atoms): 150 to 548 s each on 16 vCPUs (AMD EPYC, Intel Xeon).", "levels of the glass in our DFT code, once with HSE06 and twice with dielectric-dependent PBE0, 6 runs (105 atoms): 307 to 929 s each on 16 vCPUs (AMD EPYC, Intel Xeon).", "melt and quench of the insulator on the channel with PET-MAD, 10 runs (280 atoms): 977 to 1,417 s each on 16 vCPUs (AMD EPYC, Intel Xeon).", "r²SCAN relaxation of the stack in our DFT code, 10 runs (376 atoms): 235 to 572 s each on 16 vCPUs (AMD EPYC, Intel Xeon)."]}